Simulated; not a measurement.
{"fragment": "Co", "formula": "Co", "face": "Co(0001)", "about": "Part of a network of reactions for the thermal atomic layer deposition of Co on itself. The slab was cut from the crystal at rev-vdW-DF2's lattice (a = 2.478, c = 4.003 Å), and is 6.0 Å thick, with its lowest 50% of atoms held. It's a magnet in rev-vdW-DF2, with up to 1.7 μB on an atom, and the learned potentials that proposed its structures take no spin. In rev-vdW-DF2's tests of this slab with Cl, CO and an adatom, a finer k-mesh than the energies' moved an energy of adsorption by up to 0.02 eV (1.2%), a wider cell (where the site was the same) by 0.01 eV (0.7%), and more held layers by 0.02 eV (0.9%), where the percentages are of those energies' mean size. r²SCAN+rVV10 makes the clean slab a stronger magnet than rev-vdW-DF2 does (1.80 μB an atom against 1.67), and can stand apart on it: counted from CH₄ and H₂, it puts a C atom 0.67 eV higher, against at most 0.13 on the pure metals without spin.", "method": "Plane-wave PAW DFT. rev-vdW-DF2 made the structures and vibrations, from starts that learned potentials proposed, and r²SCAN+rVV10, optB88-vdW and RPBE are single points on those structures. optB88-vdW is close kin to rev-vdW-DF2, so their agreement shows little, and RPBE has no dispersion, so it binds large fragments too weakly. A star marks what is adsorbed. Each fragment is alone in its cell on a clean face, where a film that grows is crowded and rough. Energies are electronic, with no zero-point energy unless they say so. The slab is Co64, with its lowest 32 atoms held, in a cell of 0.85 nm² by 20 Å, with a dipole correction. Its k-mesh is 2×2 shifted for structures and 3×3 shifted for energies, which are extrapolated from a Gaussian smearing of 0.2 eV. Each energy had a search for lower electronic states. rev-vdW-DF2's also tested for a magnet, and the other methods have spin only where it found one. Free molecules and solids were relaxed in rev-vdW-DF2 too, in cells and meshes of their own, and each method has one cutoff for them and the slab. Atoms count as bonded within 1.22 times the sum of their covalent radii plus 0.1 Å, and hollows of different stacking aren't told apart. Wavenumbers are with the slab held still, so by the reduced mass the stretch of a bond to one of its atoms is too low, by up to about half where that atom is much the lighter.", "search": "The learned potential PET-MAD relaxed 32 starts, which were made by docking it at random sites. Another learned potential relaxed 48 more starts. DFT relaxed 4 of the proposed structures.", "known_errors": ["Against 9 binding energies of H, O and small molecules on Ru, Rh and Ir, derived from measurements, the mean absolute error was 0.33 eV (29% of the mean size) in rev-vdW-DF2, 0.49 (43%) in r²SCAN+rVV10, 0.33 (29%) in optB88-vdW and 0.29 (25%) in RPBE. In rev-vdW-DF2, all of them were too strong. RPBE's error is mostly that of NH₃ and two alkanes, which it binds too weakly or not at all. In rev-vdW-DF2, 7 differences between them of over 0.2 eV (0.61 on average) were 25% off, and 100% had the right sign. So rev-vdW-DF2 missed our pass mark (0.2 eV and 25%, with differences under 50% off and 85% right in sign). Trends between faces are barely tested. No measured case had a halogen, a precursor or a large ligand, or was on Mo or a compound.", "A random 75 early fragments were searched again, about three times as hard and from another seed. In rev-vdW-DF2 that found a state over 0.1 eV lower (3% of a mean formation energy) in 6 of them, by at most 0.8 eV. The larger ones among them had had about 50 to 65 starts on PET-MAD, where later ones have 112."], "formation_energy_eV": {"reaction": "Co(solid) → Co*", "rev-vdW-DF2": 1.03, "r²SCAN+rVV10": 0.95, "optB88-vdW": 0.98, "RPBE": 0.94, "range": "0.09 eV, 9% of their mean size (0.08 eV without RPBE)", "signs": "agree"}, "in_rev-vdW-DF2": {"bonded": "Co to 3 Co", "bonds_to_the_slab_Å": {"Co1–Co(s)": [2.24, 2.24, 2.24]}, "bader_charge_e": 0.07, "work_function_eV": {"clean": 5.21, "with_it": 4.76}, "d_band_centre_of_the_bonded_atoms_when_clean_eV": -1.39, "moment_of_the_cell_μB": {"clean": 106.89, "with_it": 108.86}, "largest_move_of_a_slab_atom_Å": 0.07, "wavenumbers_cm-1": "115 115 237", "poses_and_their_eV_above_it_on_the_structures_mesh": [["Co to 3 Co", 0.0], ["Co to 3 Co", 0.13]], "structure_Å": "Co1 0.00 0.00 1.70; Co(s) -1.29 -0.75 0.02; Co(s) 1.29 -0.75 0.02; Co(s) 0.00 1.49 0.02"}, "run_times": ["a search for a fragment's poses with the learned potential PET-MAD (65 atoms): 77 s on 16 vCPUs (Intel Xeon).", "relaxations with a learned potential, and not DFT (65 atoms): 3 s on one shared H100.", "rev-vdW-DF2 relaxation of a slab, 5 runs (64 to 65 atoms): 82 to 158 s each on 16 vCPUs (AMD EPYC, Intel Xeon).", "rev-vdW-DF2 single point on a slab, with a search for lower electronic states, 3 runs (64 to 65 atoms): 163 to 186 s each on 16 vCPUs (AMD EPYC, Intel Xeon).", "r²SCAN+rVV10 single point on a slab, with a search for lower electronic states, 2 runs (64 to 65 atoms): 273 to 372 s each on 16 vCPUs (AMD EPYC).", "optB88-vdW single point on a slab, with a search for lower electronic states, 2 runs (64 to 65 atoms): 120 to 186 s each on 16 vCPUs (AMD EPYC, Intel Xeon).", "RPBE single point on a slab, with a search for lower electronic states, 2 runs (64 to 65 atoms): 114 to 286 s each on 16 vCPUs (AMD EPYC, Intel Xeon).", "rev-vdW-DF2 force constants of an adsorbate by finite differences in the DFT code (65 atoms): 112 s on 16 vCPUs (AMD EPYC)."]}